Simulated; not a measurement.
{"formula": "BaTm2O4", "space_group": "Pnma", "property": "band gap under pressure", "method": {"name": "r²SCAN, from cells of slightly less and more volume with the shape and atoms relaxed, at 0 K", "program": "our DFT code", "known_error": "In our tests of r²SCAN on nine mostly stiff crystals without moments, the gap's dE/d ln V was on average 1.0 eV from the measured one and its dE/dP 7 meV per GPa, though a soft crystal's error per GPa can be many times that; none of those tests used our PAW files with 4f in the core."}, "notes": ["With 4f held in the core, the band edges are those of the other electrons, and the real crystal may have a 4f level between them.", "The remaining notes are on the crystal's structure and ground state.", "Tm is calculated as trivalent, with its 4f electrons held in the core, so their moment and levels are left out. Its PAW file is pslibrary's, regenerated with an added f projector that was set by agreement with VASP.", "Tm's empty 4f level may really lie below the conduction band, and narrow the gap.", "The gap in r²SCAN is usually too narrow, unless a real 4f level lies inside it."], "caution": "Some of these results are doubtful; see the notes after them.", "values": {"gap_slope_with_pressure_meV_per_GPa": 3.5, "gap_slope_with_log_volume_eV": -0.48, "least_direct_gap_slope_with_log_volume_eV": -0.48, "hydrostatic_bulk_modulus_GPa": 135}, "structure": {"cell": {"a": 10.304, "b": 3.39, "c": 11.943}, "sites": [["Ba", "4c", 0.2466, 0.25, 0.1497], ["Tm", "4c", 0.0725, 0.25, 0.3894], ["Tm", "4c", 0.0781, 0.25, 0.892], ["O", "4c", 0.0695, 0.25, 0.5737], ["O", "4c", 0.2908, 0.25, 0.8453], ["O", "4c", 0.3866, 0.25, 0.5176], ["O", "4c", 0.4808, 0.25, 0.2828]], "relaxed_in": "r²SCAN", "starting_structure": "a calculated one from the Materials Project"}, "ground_state": {"method": "r²SCAN", "program": "our DFT code", "energy_above_hull_meV_per_atom": 0, "band_gap_eV": 3.85, "magnetic_order_without_4f_moments": "none"}, "notes_on_the_results": {"notes": ["With 2% less and more volume (steps of 0.02 in ln V), and the shape and atoms relaxed, the pressure changes by +2.82 and −2.59 GPa, which is a bulk modulus of 135 GPa. Each 1% of volume changes a by 0.39%, b by 0.27% and c by 0.34%.", "The r²SCAN gap changes by +8 meV when squeezed and by −11 meV when stretched, so dE/d ln V is −0.48 eV and dE/dP is 3.5 meV per GPa.", "The gap stays direct, so the least direct gap has nearly the same slope.", "A slope of under 1 eV in the volume is within the method's error, so even its sign is unsure.", "The remaining notes are on the crystal's structure and ground state.", "Learned potentials relaxed some other structures of this formula and put them higher, and DFT didn't calculate them, so one may still be lower."]}, "run_times": {"this_property": ["Our DFT code, r²SCAN relaxation in a fixed cell, 6 runs (28 atoms, 96 k-points): from 10 s (1 step) to 66 s (5 steps) on 16 vCPUs, summing to 3.9 min.", "Our DFT code, r²SCAN single point with band energies, 3 runs (28 atoms, 24 k-points, bands at 36 k-points): 7 to 15 s each on 16 vCPUs, summing to 29 s.", "Together these used 70 vCPU-minutes."]}}